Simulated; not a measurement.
{"formula": "Tl6SI4", "space_group": "P4/mnc", "property": "relaxed structure and ground state", "method": {"name": "PBE+D3", "program": "dft", "in_general": "The crystal is relaxed with density functional theory in a plane-wave PAW code, using PBE+D3, with spin. That is PBE, a GGA functional, with the D3(BJ) correction for dispersion forces. DFT starts from a learned potential's guess (PET-MAD or PET-OMat) where that lies near the starting structure, and from the starting structure too where the guess goes far. A few collinear magnetic orders are tried wherever a moment survives, and the relaxation keeps the starting symmetry unless such an order lowers it. All this is at 0 K, for perfectly ordered crystals, without zero-point energy, spin–orbit coupling or a Hubbard U.", "caveats": ["Spin–orbit coupling, which is left out, may narrow this gap. In our tests on 202 insulators with thallium, pooled over methods from PBE and r²SCAN to hybrids and G₀W₀, it took 0.15 eV off the gap in the median, and up to 1.0."]}, "structure": {"cell": {"a": 9.166, "c": 9.654}, "sites": [["Tl", "4e", 0, 0, 0.3004], ["Tl", "8h", 0.1076, 0.31, 0], ["S", "2a", 0, 0, 0], ["I", "8g", 0.1627, 0.6627, 0.25]], "relaxed_in": "PBE+D3", "starting_structure": "a measured one from the Crystallography Open Database", "before_relaxation": {"space_group": "P4/mnc", "cell": {"a": 9.176, "c": 9.588}, "sites": [["Tl", "4e", 0, 0, 0.2984], ["Tl", "8h", 0.1076, 0.3101, 0], ["S", "2a", 0, 0, 0], ["I", "8g", 0.1623, 0.6623, 0.25]]}}, "values": {"volume_Å3_per_atom": 36.87, "density_g_per_cm3": 7.23, "formation_energy_eV_per_atom": -0.569, "band_gap_eV": 1.53, "least_direct_gap_eV": 1.53, "magnetic_order": "none"}, "measured": ["Measured at an unlisted temperature: a = 9.176 Å and c = 9.588 Å (Nguyen et al., Chemistry of Materials, 2013; COD 4001792). The relaxed volume is 0.5% larger. In the measured cell, the relaxed fractional coordinates put every atom within 0.02 Å of its measured place."], "notes_on_the_results": {"notes": ["Relaxed Tl₆SI₄: space group P4/mnc, 22 atoms in the primitive cell, 36.87 Å³ per atom, 7.23 g/cm³", "Neighbours: Tl1 has 1 S at 2.90 Å and 4 I at 3.47 Å. Tl2 has 1 S at 3.01 Å, 6 I (2 at 3.47, 2 at 3.48 and 2 at 4.07 Å) and 1 Tl at 4.00 Å. S has 6 Tl (2 at 2.90 and 4 at 3.01 Å). I has 8 Tl (4 at 3.47, 2 at 3.48 and 2 at 4.07 Å). The shortest Tl–Tl distance is 3.85 Å.", "Formation energy: −0.569 eV per atom, from hcp Tl (space group P6_3/mmc), orthorhombic S₈ (space group Fddd) and solid I₂ (space group Cmce).", "Magnetism: no moments survive from a start with parallel spins.", "Band gap (PBE+D3): 1.53 eV, direct, at Γ. Spin–orbit coupling, which is left out, may narrow this gap. In our tests on 202 insulators with thallium, pooled over methods from PBE and r²SCAN to hybrids and G₀W₀, it took 0.15 eV off the gap in the median, and up to 1.0."]}, "run_times": {"this_calculation": ["PBE+D3 single point (22 atoms, 3×3×3 k-mesh, spin-polarised): 20 s on 4 vCPUs (AMD EPYC).", "PBE+D3 relaxation, 2 runs (22 atoms): 8 s (54 k-points, 2 steps) and 21 s (3×3×3 k-mesh, 7 steps) on 16 vCPUs.", "PBE+D3 single point with band energies (22 atoms, 3×3×3 k-mesh, bands at 52 k-points): 16 s on 16 vCPUs (AMD EPYC).", "PBE+D3 single point with band energies (22 atoms, 3×3×3 k-mesh, bands at 5 k-points): 10 s on 4 vCPUs (AMD EPYC).", "s-dftd3, D3 dispersion energies at several volumes (22 atoms): 1 s on 4 vCPUs (AMD EPYC).", "Together these used 14 vCPU-minutes."]}}